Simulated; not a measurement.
{"formula": "CaLa2Sc2In5", "space_group": "P4/mbm", "property": "plasma frequency and Fermi velocity", "method": {"name": "r²SCAN", "program": "The DFT code and BoltzTraP2 26.3.1", "known_error": "In our tests on 28 metals, its plasma frequencies missed the measured ones by 13% in the median and were mostly too high, most of all in the magnets Fe and FeSn, at 1.7 and 2.6 times the measured."}, "notes": ["BoltzTraP2 interpolated the bands from 686 irreducible k-points. The sums over the Fermi surface are at 300 K, without spin–orbit coupling. The plasma frequency is Drude's, unscreened. All electrons are taken to have one mean free path λ, which isn't calculated. Correlations that make electrons heavier are left out.", "These are the figures of the magnetic order that is given, and can change much with that order."], "caution": "The crystal's structure or ground state is in some doubt; see the notes after the results.", "structure": {"cell": {"a": 10.697, "c": 4.734}, "sites": [["Ca", "2a", 0, 0, 0], ["La", "4g", 0.1829, 0.6829, 0], ["Sc", "4g", 0.3851, 0.8851, 0], ["In", "2c", 0, 0.5, 0.5], ["In", "8j", 0.0607, 0.2068, 0.5]], "relaxed_in": "r²SCAN", "starting_structure": "a calculated one from the Alexandria database"}, "values": {"plasma_frequency_eV": 2.67, "rms_fermi_velocity_1e5_m_per_s": 3.29, "resistivity_times_mean_free_path_1e-16_ohm_m2": 25.1, "lowest_plasma_frequency_eV": 2.58, "highest_plasma_frequency_eV": 2.72, "resistivity_times_mean_free_path_along_best_axis_1e-16_ohm_m2": 22.6, "resistivity_times_mean_free_path_along_worst_axis_1e-16_ohm_m2": 26.5, "spin_polarisation_of_current_percent": -14}, "ground_state": {"method": "r²SCAN", "program": "dft", "energy_above_hull_meV_per_atom": 102, "magnetic_order": "ferromagnetic", "kind_of_order_is_decided_in_this_method": false}, "notes_on_the_results": {"notes": ["The plasma frequency is 2.72 eV in the ab plane and 2.58 along c, with a root mean square of 2.67.", "The resistivity times λ is 26.5 × 10⁻¹⁶ Ω m² in the ab plane and 22.6 along c, with a harmonic mean of 25.1.", "The mean plasma frequency is 1.75 eV for the majority spin and 2.02 eV for the minority spin, which add in squares. In these sums the two spins have 0.35 and 0.33 states per eV and atom, with root-mean-square velocities of 2.99 and 3.59 × 10⁵ m/s. With one relaxation time, the current's spin polarisation is 14%, in favour of the minority spin.", "The remaining notes are on the crystal's structure and ground state.", "The magnetic order is undecided, since the lowest states are too close to rank with confidence. DFT often gives a metal weak moments that the real one lacks, so this one's may not be real."]}, "run_times": {"this_property": ["r²SCAN single point with band energies, 10 runs (20 atoms, 192 k-points, spin-polarised): from 50 s (bands at 24 k-points) to 5.1 min (bands at 320 k-points) on 16 vCPUs, summing to 27 min.", "BoltzTraP2, band interpolation and Boltzmann transport, 5 runs (20 atoms): from 3 s (28 bands, 24 irreducible k-points) to 12 s (30 bands, 686 irreducible k-points) on 4 vCPUs (AMD EPYC), summing to 31 s.", "Together these used 7.3 vCPU-hours."]}}